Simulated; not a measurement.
{"material": "amorphous Hf₄₂Zr₃₉Al₁₉ oxide", "family": "amorphous high-κ oxides", "design": {"base": "Hf", "second": "Al", "second_percent": 19, "third": "Zr", "third_percent": 39, "fourth": null, "fourth_percent": 0, "nitrogen": 0}, "nominal_atomic_percent": {"Al": 6.54, "Hf": 14.46, "O": 65.58, "Zr": 13.43}, "method": "One cell of this glass, which learned potentials quenched from the melt and DFT then relaxed. One cell's values scatter about the glass's. Springs kept the hot anions from pairing. So fast a quench leaves more disorder than a real glass has, and the composition may really crystallise or unmix. VASP then calculated the cells in r²SCAN+rVV10 at one k-point, without spin. A cell counts as relaxed if no force is over 0.15 eV/Å. A learned potential proposes how the ions follow a strain or a field, and directions in which it slides are pinned. That can leave one cell's modulus a fifth too high. The moduli are Voigt's averages, an upper bound. Neighbours are counted within 1.32 times the cation's usual distance to its three nearest anions, and their means are over the cations. The mean bond length averages each kind of bond's median. The formation energy is from the elements' crystals and molecules, whose runs had their own cutoff and k-meshes, with no correction. The electrons' responses are plain r²SCAN's. The spectrum is of independent electrons on a finer mesh, with the empty bands raised by HSE06's shift. Tauc's line is fitted where α is 30,000 to 200,000 per cm, and no gap is given where it ends well below the cells' lowest transitions. The index is at 633 nm, from ε∞ in a finite field, with that spectrum's dispersion.", "check_against_measurements": {"summary": "Against measurements on dense films and bulk glasses of oxides and oxynitrides, this method's mean error, and its root-mean-square error in a change, were: density 1% low and 5% (45 cases); Young's modulus 18% low and 21% (29 cases); index 1% high and 3% (34 cases); dielectric constant κ 3% low and 37% (76 cases); Tauc gap 13% low and 23% (31 cases, and 1 with no value). Over amorphous materials of all sorts, they were 1% high and 2% for 50 bond lengths, and 1% high and 13% for 53 coordination numbers. No formation energy or thermal conductivity was compared.", "properties": {"density": {"bar": "met", "least_change_taken_as_resolved": "12%"}, "Young's modulus": {"bar": "missed, with an error in a change of 21% (23% among films), against a bar of 11% and 64% for predicting no change", "least_change_taken_as_resolved": "26%"}, "refractive index": {"bar": "missed, with an error in a change of 4.1% among films, against a bar of 3.5% and 19% for predicting no change", "least_change_taken_as_resolved": "7%"}, "dielectric constant κ": {"bar": "missed, with an error in a change of 37% (45% among films), against a bar of 15% and 90% for predicting no change", "least_change_taken_as_resolved": "57%"}, "Tauc gap": {"bar": "missed, with an error in a change of 23%, against a bar of 9% and 39% for predicting no change", "least_change_taken_as_resolved": "26%"}, "mean bond length": {"bar": "missed, with an error in a change of 2.7% among films, against a bar of 2% and 22% for predicting no change", "least_change_taken_as_resolved": "4%"}, "mean coordination number": {"bar": "missed, with an error in a change of 13% (15% among films), against a bar of 10% and 69% for predicting no change", "least_change_taken_as_resolved": "17%"}}}, "known_limit": "In the comparison with measurements, five of nine films with much La or Zr had a calculated κ of 1.6 to 1.8 times the measured one, though two of LaLuO₃ had a third too little. So a rise in κ that comes from adding either may not be real.", "atoms_in_the_cell": {"Al": 8, "Hf": 14, "O": 66, "Zr": 13}, "density_g_per_cm3": 6.84, "youngs_modulus_gpa": 124.804, "mean_coordination": 5.943, "mean_bond_length_angstrom": 2.056, "formation_energy_ev_per_atom": -3.58, "static_dielectric_constant": 19.579, "refractive_index": 2.07, "tauc_gap_ev": 5.264, "bulk_modulus_gpa": 122.578, "shear_modulus_gpa": 46.908, "electronic_dielectric_constant": 4.159, "hse06_gap_between_levels_at_gamma_ev": 5.072, "failures": [], "structure_from_the_learned_potential": {"cubic_cell_side_angstrom": 10.655, "positions_angstrom": {"Al": [[1.59, 4.02, 9.742], [5.36, 4.167, 1.256], [7.886, 9.105, 0.895], [4.944, 8.6, 3.883], [2.336, 4.176, 6.492], [1.426, 9.632, 7.294], [9.107, 0.576, 5.154], [7.575, 9.844, 3.409]], "Hf": [[3.069, 7.262, 5.729], [7.005, 3.645, 7.05], [4.451, 9.334, 8.631], [4.696, 5.468, 8.633], [10.51, 2.322, 7.088], [6.069, 1.205, 0.671], [1.121, 0.623, 9.567], [0.159, 2.706, 3.77], [10.102, 5.391, 8.225], [9.55, 5.649, 1.955], [4.18, 1.952, 8.542], [5.413, 0.47, 5.791], [2.101, 6.907, 10.627], [3.007, 9.77, 1.056]], "O": [[3.339, 6.349, 1.514], [0.801, 6.535, 1.546], [6.502, 5.523, 7.517], [6.604, 8.205, 0.031], [2.404, 2.405, 9.537], [1.174, 8.793, 0.379], [1.728, 9.597, 2.744], [2.845, 8.591, 7.487], [6.27, 9.561, 7.4], [0.54, 6.807, 9.271], [0.434, 9.556, 8.712], [7.874, 0.915, 3.926], [5.817, 5.528, 2.401], [9.048, 9.597, 2.266], [1.04, 3.131, 5.622], [10.29, 1.893, 9.222], [1.839, 3.991, 0.932], [2.816, 5.325, 9.55], [6.692, 4.251, 5.167], [9.444, 2.557, 2.193], [9.814, 7.221, 3.468], [10.543, 6.402, 6.573], [0.118, 0.716, 4.527], [1.934, 6.9, 4.175], [4.667, 2.761, 0.109], [3.079, 10.546, 9.671], [2.906, 4.596, 4.738], [4.931, 7.021, 4.828], [8.574, 6.62, 8.74], [1.104, 4.035, 7.885], [5.432, 3.534, 8.408], [7.657, 1.813, 10.042], [5.166, 7.431, 8.288], [8.754, 9.496, 4.889], [1.331, 0.794, 7.349], [4.187, 0.667, 1.538], [8.622, 9.933, 10.119], [9.103, 0.795, 6.953], [0.888, 9.073, 5.716], [6.594, 1.586, 7.073], [8.943, 3.749, 7.627], [6.067, 9.806, 4.466], [6.751, 7.915, 2.946], [8.39, 4.698, 0.668], [3.565, 0.901, 4.959], [10.509, 4.347, 10.041], [2.084, 2.052, 3.245], [8.658, 8.908, 7.78], [9.201, 7.612, 0.782], [5.641, 0.357, 9.48], [8.282, 4.967, 3.374], [5.676, 2.108, 4.493], [6.58, 2.881, 1.832], [3.276, 5.676, 7.019], [3.587, 2.905, 6.734], [1.487, 0.807, 0.868], [4.313, 8.688, 2.248], [9.202, 2.632, 5.114], [5.362, 5.447, 10.572], [7.829, 7.084, 5.675], [3.745, 8.209, 10.415], [3.532, 9.104, 4.905], [4.134, 0.309, 7.367], [3.98, 3.686, 2.475], [0.323, 4.601, 3.101], [6.831, 10.362, 1.718]], "Zr": [[9.714, 8.233, 9.454], [2.872, 2.332, 1.185], [5.36, 7.199, 1.178], [7.523, 2.897, 3.674], [1.966, 10.498, 4.47], [7.722, 0.134, 8.402], [0.046, 8.531, 2.117], [7.12, 7.513, 7.529], [2.237, 5.372, 2.867], [9.799, 7.808, 5.362], [3.78, 2.815, 4.381], [6.758, 6.135, 4.109], [9.132, 2.956, 0.189]]}}, "structure_relaxed_by_dft": {"cubic_cell_side_angstrom": 10.636, "positions_angstrom": {"Al": [[1.58, 4.01, 9.741], [5.369, 4.15, 1.243], [7.879, 9.086, 0.886], [4.969, 8.569, 3.879], [2.309, 4.189, 6.48], [1.438, 9.624, 7.291], [9.093, 0.568, 5.148], [7.578, 9.82, 3.399]], "Hf": [[3.057, 7.264, 5.718], [6.982, 3.628, 7.04], [4.443, 9.312, 8.625], [4.69, 5.452, 8.608], [10.489, 2.315, 7.083], [6.039, 1.189, 0.664], [1.102, 0.606, 9.583], [0.156, 2.718, 3.762], [10.088, 5.38, 8.221], [9.542, 5.624, 1.91], [4.142, 1.944, 8.523], [5.381, 0.44, 5.785], [2.105, 6.902, 10.588], [3.008, 9.756, 1.07]], "O": [[3.342, 6.347, 1.5], [0.806, 6.537, 1.529], [6.493, 5.508, 7.498], [6.6, 8.188, 0.009], [2.377, 2.393, 9.542], [1.182, 8.794, 0.377], [1.731, 9.585, 2.755], [2.84, 8.564, 7.481], [6.235, 9.542, 7.363], [0.541, 6.803, 9.248], [0.434, 9.525, 8.69], [7.892, 0.906, 3.893], [5.816, 5.51, 2.39], [9.04, 9.568, 2.254], [1.015, 3.164, 5.62], [10.267, 1.897, 9.23], [1.856, 4.01, 0.942], [2.812, 5.308, 9.53], [6.663, 4.24, 5.156], [9.449, 2.565, 2.161], [9.78, 7.185, 3.449], [10.568, 6.362, 6.553], [0.13, 0.741, 4.564], [1.925, 6.941, 4.142], [4.66, 2.746, 0.097], [3.067, 10.532, 9.66], [2.897, 4.616, 4.729], [4.928, 6.999, 4.833], [8.565, 6.604, 8.706], [1.099, 4.023, 7.893], [5.412, 3.522, 8.387], [7.616, 1.796, 9.984], [5.149, 7.41, 8.271], [8.773, 9.468, 4.87], [1.328, 0.802, 7.363], [4.182, 0.672, 1.547], [8.624, 9.926, 10.108], [9.077, 0.801, 6.942], [0.905, 9.056, 5.713], [6.555, 1.575, 7.056], [8.917, 3.74, 7.637], [6.082, 9.787, 4.455], [6.722, 7.9, 2.943], [8.326, 4.691, 0.641], [3.551, 0.922, 4.955], [10.488, 4.367, 10.068], [2.074, 2.08, 3.246], [8.626, 8.904, 7.764], [9.189, 7.584, 0.775], [5.625, 0.325, 9.469], [8.269, 4.937, 3.339], [5.674, 2.085, 4.486], [6.587, 2.855, 1.806], [3.263, 5.675, 7.005], [3.558, 2.909, 6.732], [1.493, 0.802, 0.895], [4.303, 8.67, 2.255], [9.167, 2.641, 5.1], [5.345, 5.428, 10.547], [7.84, 7.051, 5.667], [3.744, 8.201, 10.397], [3.572, 9.109, 4.925], [4.096, 0.303, 7.361], [4.003, 3.671, 2.471], [0.33, 4.609, 3.095], [6.822, 10.338, 1.711]], "Zr": [[9.683, 8.222, 9.43], [2.866, 2.339, 1.198], [5.357, 7.179, 1.172], [7.504, 2.886, 3.669], [1.966, 10.483, 4.476], [7.687, 0.147, 8.39], [0.064, 8.505, 2.12], [7.095, 7.498, 7.508], [2.237, 5.384, 2.858], [9.797, 7.762, 5.348], [3.786, 2.83, 4.388], [6.762, 6.109, 4.101], [9.077, 2.947, 0.173]]}}, "run_times": ["melt and quench on the learned potential PET-MAD-S 1.6 (with VASP's single points, to correct its pressure), 6 runs (96 to 102 atoms): 10,395 to 15,599 s each on 4 vCPUs (AMD EPYC).", "r²SCAN+rVV10 relaxation in VASP, 6 runs (96 to 102 atoms): 189 to 1,071 s each on 16 vCPUs (AMD EPYC, Intel Xeon).", "r²SCAN response to a field in VASP, 4 runs (96 to 101 atoms): 1,032 to 1,903 s each on 16 vCPUs (AMD EPYC, Intel Xeon).", "r²SCAN+rVV10 force constants in VASP, 4 runs (96 to 101 atoms): 562 to 806 s each on 16 vCPUs (AMD EPYC, Intel Xeon).", "r²SCAN+rVV10 elastic constants in VASP, 5 runs (96 to 102 atoms): 687 to 1,402 s each on 16 vCPUs (AMD EPYC, Intel Xeon).", "HSE06 levels in VASP, 4 runs (96 to 101 atoms): 152 to 308 s each on 16 vCPUs (AMD EPYC, Intel Xeon).", "r²SCAN optical spectrum in VASP, 4 runs (96 to 101 atoms): 414 to 684 s each on 16 vCPUs (AMD EPYC, Intel Xeon).", "r²SCAN+rVV10 elastic constants in VASP, with no result: 1,308 s on 16 vCPUs (AMD EPYC)."]}